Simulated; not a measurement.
{"formula": "SrLaPS", "space_group": "R3m", "property": "band gap", "method": {"name": "HSE06, without phonons or spin–orbit coupling, but for the values that name the coupling", "program": "dft", "known_error": "In our tests on 150 semiconductors to which it gave 1 to 4 eV, HSE06 missed the measured gap by 0.3 eV on average, and was up to about 1 eV too narrow in ionic ones."}, "notes": ["Coordinates of k are in the reciprocal axes of the conventional cell."], "structure": {"cell": {"a": 4.286, "c": 20.951}, "sites": [["Sr", "3a", 0, 0, 0], ["La", "3a", 0, 0, 0.4956], ["P", "3a", 0, 0, 0.7546], ["S", "3a", 0, 0, 0.2467]], "relaxed_in": "r²SCAN+rVV10", "starting_structure": "a calculated one from the Alexandria database"}, "values": {"band_gap_eV": 1.51, "gap_type": "indirect", "valence_top_at": "Γ", "conduction_bottom_at": "zone-boundary point k = (0, 0.5, 1)", "least_direct_gap_eV": 1.76, "least_direct_gap_at": "zone-boundary point k = (0, 0.5, 1)", "band_gap_with_spin_orbit_eV": 1.48}, "ground_state": {"method": "r²SCAN+rVV10", "program": "dft", "energy_above_hull_meV_per_atom": 67, "band_gap_eV": 1.17, "magnetic_order": "none"}, "notes_on_the_results": {"notes": ["The gap with spin–orbit coupling is HSE06's, less the 0.03 eV that the coupling takes from the gap in r²SCAN on this structure."]}, "run_times": {"this_property": ["HSE06 single point with band energies (4 atoms, 196 k-points, bands at 2 k-points): 21 s on 16 vCPUs (AMD EPYC).", "r²SCAN single point, 2 runs (4 atoms): 5 s (108 k-points) and 8 s (392 k-points) on 4 vCPUs (AMD EPYC).", "r²SCAN single point with band energies, 2 runs (4 atoms, 108 k-points): 7 s (bands at 8 k-points) and 12 s (bands at 68 k-points) on 4 vCPUs (AMD EPYC).", "r²SCAN+SOC single point with band energies (4 atoms, 108 k-points, with a search for the band edges over many further k-points): 13 s on 16 vCPUs (AMD EPYC).", "Together these used 11 vCPU-minutes.", "Of these, the runs added for a study of the band edges with spin–orbit coupling (methods run: r²SCAN, r²SCAN+SOC) used 5.6 vCPU-minutes.", "A calculation may also rest on runs that weren't added for it."]}}